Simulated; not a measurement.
{"formula": "Ga2Sn2S5", "space_group": "Pna2_1", "property": "an insulator's band gap by Slater's half-occupation idea, a semilocal stand-in for GW", "method": {"name": "the DFT-1/2 method, starting from the crystal as relaxed in r²SCAN", "program": "VASP 6.6.1; Quantum ESPRESSO 7.5 for the free atoms' tabulated potentials", "run_in": "PBEsol-1/2", "in_general": "Ferreira, Marques and Teles's method (2008) adds to PBEsol the change in an atom's potential on losing half an electron, cut off to give the widest gap. It is self-consistent, without spin–orbit coupling. Against Tran and Blaha's measured gaps (2017), ours average 0.3 eV too wide for 32 semiconductors (at worst 1.0), and too narrow for five wide-gap oxides (0.5), seven wide-gap halides (1.0), and copper(I) oxide and halides (0.9). Quantum ESPRESSO's atomic code gives that change in the potential, and VASP the levels. Our own scripts trim the change, add it to the PAW data, choose the shells and radii, and find the band edges.", "caveats": ["Its base functional and its rule for d shells were kept here partly because the alternatives overshot measured gaps further, and this crystal may have been among those compared."]}, "values": {"band_gap_in_PBEsol-1/2_in_eV": 2.66, "excess_of_the_least_direct_gap_over_the_band_gap_in_PBEsol-1/2_in_eV": 0.08}, "structure": {"cell": {"a": 12.554, "b": 6.328, "c": 10.973}, "sites": [["Ga", "4a", 0.1815, 0.1546, 0], ["Ga", "4a", 0.2307, 0.6471, 0.1663], ["Sn", "4a", 0.0215, 0.4469, 0.5256], ["Sn", "4a", 0.0377, 0.0496, 0.297], ["S", "4a", 0.0059, 0.1438, 0.0588], ["S", "4a", 0.0597, 0.6469, 0.2416], ["S", "4a", 0.1736, 0.9802, 0.8157], ["S", "4a", 0.2131, 0.4904, 0.6424], ["S", "4a", 0.228, 0.4956, 0.9799]], "relaxed_in": "r²SCAN", "starting_structure": "a measured one from the Crystallography Open Database"}, "notes_on_the_results": {"notes": ["Band gap in PBEsol-1/2, by VASP, on the structure that r²SCAN gave: 2.66 eV, indirect, from a point near k = (0, 0.16, 0) to a point near k = (0, 0.36, 0). At their nearest, the two edges' k-points lie 0.20 Å⁻¹ apart. The least direct gap is 2.74 eV, at a point near k = (0, 0.33, 0). Here k is in the reciprocal axes of the conventional cell.", "In plain PBEsol, the valence top's projection on the atoms' orbitals is 58% S p and 31% Sn s. Half an electron was taken from each of S 3p and Sn 5s.", "The radii were scanned on a coarser k-mesh, where plain PBEsol gives a gap of 1.63 eV. Each shell was scanned with the other kept shells corrected. With S 3p's potential cut off at 1.55, 1.81 and 2.12 Å, the gap is 2.55, 2.67 and 2.54 eV, against 1.71 without it, so 1.81 Å was taken. With Sn 5s's potential cut off at 1.06, 1.24 and 1.45 Å, the gap is 2.63, 2.67 and 2.63 eV, against 2.48 without it, so 1.23 Å was taken, at the peak of a curve through those.", "With the correction, the projection is 52% S p and 38% Sn s at the valence top, and 57% Sn p and 12% Sn s at the conduction bottom. The tin and lead chalcogenides that we tested have such a top too, and their gaps came out too wide by about 0.6 eV or more, partly for want of spin–orbit coupling.", "Band gap in r²SCAN itself, by our DFT code in the ground state: 1.98 eV, indirect, from a point near k = (0, 0.16, 0) to a point near k = (0.36, 0.32, 0.02)."], "on_the_method": {"caveats": ["With the correction, the projection is 52% S p and 38% Sn s at the valence top, and 57% Sn p and 12% Sn s at the conduction bottom. The tin and lead chalcogenides that we tested have such a top too, and their gaps came out too wide by about 0.6 eV or more, partly for want of spin–orbit coupling."]}}, "run_times": {"this_calculation": ["VASP, PBEsol-1/2 ground state and band-edge search, with the coarser runs that choose the correction (36 atoms, 12 k-points): 98 min on 16 vCPUs (AMD EPYC)."]}}